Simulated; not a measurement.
{"formula": "ZnO2", "space_group": "Pa-3", "property": "point defect", "of": {"defect": "F on O's site"}, "method": {"name": "DD-RSH-CAM supercell at one k-point, with the atoms held where r²SCAN left them after a search in PBEsol, and corrected for its size", "program": "VASP 6.6.1, with our DFT code for the band gap and the permittivities, and pydefect 0.10.1 for the correction", "known_error": "Seventeen donors' levels were 0.19 eV from measured ones on average, but the six deeper than 0.1 eV were 0.4 off and the worst 1.7."}, "notes": ["Charges from +1 to −1 were calculated, in a supercell of 96 atoms whose images lie 9.7 Å apart. There, at one mean-value k-point, away from Γ, VASP relaxed seven defect structures with PBEsol, and then, with r²SCAN, the best at each charge that the defect held. A relaxation stops, often at its first step in the second functional, once it is predicted to gain under 4 meV more in the first or 8 meV in the second, and that gain is counted. One that runs out of steps may have up to 50 meV left. The size correction (after Kumagai and Oba) uses a static permittivity of 9.9.", "Only the nearest neighbours are listed, so longer bonds may be left out.", "In our tests on nine oxides of Zn, Cd or main-group metals, DD-RSH-CAM's gap was always wider than the measured one, by 0.7 eV on average. So this gap may be too wide, and levels may lie nearer one edge or both than is given.", "The remaining notes are on the crystal's structure and ground state.", "The gap in r²SCAN is typically 20 to 30% too narrow, by our tests."], "caution": "Some of these results are doubtful; see the notes after them.", "structure": {"cell": {"a": 4.873}, "sites": [["Zn", "4a", 0, 0, 0], ["O", "8c", 0.4122, 0.4122, 0.4122]], "relaxed_in": "r²SCAN", "starting_structure": "a calculated one from the Materials Project"}, "values": {"host_band_gap_eV": 6.4, "stable_charges": [0, -1], "further_charges_may_be_stable": true, "transition_levels": [{"charges": "0/-1", "above_valence_band_eV": 2.58, "below_conduction_band_eV": 3.82}]}, "ground_state": {"method": "r²SCAN", "program": "our DFT code", "energy_above_hull_meV_per_atom": 213, "magnetic_order": "none"}, "notes_on_the_results": {"notes": ["VASP then ran DD-RSH-CAM on two of the defect's structures and on the perfect cell, with the atoms held. Those are the states that were stable in r²SCAN or might become so, and the hybrid hasn't tested any other charge. The valence-band top is the perfect cell's highest level, moved by r²SCAN's step from its k-point to the true top, and the gap of 6.4 eV is DD-RSH-CAM's by our DFT code. DD-RSH-CAM's share of exact exchange falls from 100% at short range to 26% at long range, which is the inverse of the crystal's electronic permittivity, and is half way between at 0.3 Å.", "As the Fermi level rises through the gap, the defect's charge goes from 0 to −1. (0/−1) lies 2.58 eV above the valence-band top and 3.82 eV below the conduction-band bottom. No positive state was found to be stable in the gap (but no starting structure put a second hole into the first one's distortion).", "Counting from the valence-band top, the study from r²SCAN's energies, in HSE06's gap of 4.5 eV, has (0/−1) at 1.21 eV. That puts (0/−1) 3.26 eV below HSE06's conduction-band bottom. That study's energy at a charge of 0 isn't plain r²SCAN's, whose self-interaction tends to spread a carrier. The trapped hole's energy is taken from its orbital, as calculated in the same structure without that carrier.", "At a charge of 0, with one unpaired electron and 84% of the atoms' spin on one O, it has 3 Zn at 2.07 Å and 1 O at 2.21 Å, where O had 1 O at 1.48 Å and 3 Zn at 2.10 Å, and lies 0.3 Å off the site. At a charge of −1, it has 3 Zn at 2.01 Å and 1 O at 2.43 Å, where O had 1 O at 1.48 Å and 3 Zn at 2.10 Å, and lies 0.5 Å off the site.", "At a charge of −1, DD-RSH-CAM leaves a force of 1.3 eV/Å, net of any in the perfect cell, on an atom, so that state might gain up to some tenths of an eV by relaxing. With self-interaction taken out, the study in r²SCAN traps a hole 1.21 eV from the valence-band top, at a charge of 0. Methods can differ by half an eV or more on such a carrier, even on one structure.", "The remaining notes are on the crystal's structure and ground state.", "Learned potentials relaxed some other structures of this formula and put them higher, and DFT didn't calculate them, so one may still be lower."]}, "run_times": {"this_property": ["Our DFT code, r²SCAN DFPT permittivity and Born charges with their ground state (12 atoms, 5×5×5 k-mesh, further k-points of its own for the field's response): 8 s on 4 vCPUs (AMD EPYC).", "Our DFT code, RPA@r²SCAN dielectric matrix at one q-point with its ground state (12 atoms, 4 k-points, 1,038 empty bands, 150 eV screening cutoff): 10 s on 16 vCPUs (AMD EPYC).", "Our DFT code, DD-RSH-CAM single point (12 atoms, 5×5×5 k-mesh): 16 s on 16 vCPUs (AMD EPYC).", "Our DFT code, DD-RSH-CAM's screened stand-in single point with band energies, 2 runs (12 atoms, 5×5×5 k-mesh): 24 s (bands at 1 k-point) and 31 s (bands at 2 k-points) on 16 vCPUs (AMD EPYC).", "Our DFT code, r²SCAN single point (12 atoms, 5×5×5 k-mesh): 4 s on 4 vCPUs (AMD EPYC).", "Our DFT code, HSE06 single point with band energies, 2 runs (12 atoms, 5×5×5 k-mesh): 24 s (bands at 1 k-point) and 27 s (bands at 2 k-points) on 16 vCPUs.", "Our DFT code, r²SCAN single point with band energies (12 atoms, 250 k-points, bands at 4 k-points): 5 s on 4 vCPUs (AMD EPYC).", "Our DFT code, r²SCAN DFPT Γ-point phonons, permittivity and Born charges with their ground state (12 atoms, 5×5×5 k-mesh, further k-points of its own for the field's response): 15 s on 16 vCPUs (AMD EPYC).", "pydefect, finite-size charge corrections, 21 runs: 2 to 4 s each on 4 vCPUs (AMD EPYC), summing to 72 s.", "Its runs, timed or not, include those on the perfect crystal, and the semilocal search for the defect's structures."]}}